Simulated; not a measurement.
{"series": "Ions by the loss of Br from SiBr₃₋ₙIₙ, in the gas", "what_changes": "the number of Br ligands that I replaces, n", "about": "These values are gathered from the members' own records, and the series may have further members that aren't given here. A pair of members is compared in the methods that have both. The methods disagree on it if two put it in opposite orders, each by more than any stated margin, and it's otherwise too close to tell if one is within that margin. Signs are counted likewise. A percentage is null where the mean size is within the margin. Agreement between methods doesn't show that they're right.", "quantities": [{"quantity": "the threshold at 0 K of dissociative attachment, with the electron on what is lost, in eV", "methods_and_checks": ["A threshold is the least energy that an electron has to bring for the parts at rest, with no barrier or resonance calculated, and a negative one means that the step gives out energy. Single points in PySCF, in a triple-zeta basis with diffuse functions (quadruple zeta for CCSD(T)), on ωB97X-D3(BJ) structures, with a shared spin–orbit shift and, unless the value is vertical, zero-point energy. A member may never have been made. Each ion has the lowest form that any start reached. Other isomers weren't searched for, and may lie lower. Thresholds of attachment aren't checked against measurements."], "members": [{"member": "e⁻ + SiBr3 → SiBr2 + Br⁻", "ωB97M-V": -1.24, "PBE0-D3(BJ)": -0.9, "r²SCAN-D4": -0.84, "B2GP-PLYP-D3(BJ)": -1.03, "CCSD(T)": -1.16}, {"member": "e⁻ + SiBr2I → SiBrI + Br⁻", "ωB97M-V": -1.17, "PBE0-D3(BJ)": -0.85, "r²SCAN-D4": -0.8, "B2GP-PLYP-D3(BJ)": -0.97, "CCSD(T)": -1.1}, {"member": "e⁻ + SiBrI2 → SiI2 + Br⁻", "ωB97M-V": -1.11, "PBE0-D3(BJ)": -0.81, "r²SCAN-D4": -0.77, "B2GP-PLYP-D3(BJ)": -0.92, "CCSD(T)": -1.06}], "agreement": {"margin": 0.05, "all methods": {"on_each_member's_sign": {"agree": 3, "disagree": 0}, "on_each_pair's_order": {"agree": 1, "disagree": 0, "too_close_to_tell": 2}}, "PBE0-D3(BJ) against ωB97M-V": {"on_each_member's_sign": {"agree": 3, "disagree": 0}, "on_each_pair's_order": {"agree": 1, "disagree": 0, "too_close_to_tell": 2}, "mean_difference": 0.32, "mean_absolute_difference_as_percent_of_the_mean_size": 27.3, "mean_absolute_difference_in_changes_between_members_as_percent_of_their_mean_size": 30.8}, "r²SCAN-D4 against ωB97M-V": {"on_each_member's_sign": {"agree": 3, "disagree": 0}, "on_each_pair's_order": {"agree": 1, "disagree": 0, "too_close_to_tell": 2}, "mean_difference": 0.37, "mean_absolute_difference_as_percent_of_the_mean_size": 31.5, "mean_absolute_difference_in_changes_between_members_as_percent_of_their_mean_size": 46.2}, "B2GP-PLYP-D3(BJ) against ωB97M-V": {"on_each_member's_sign": {"agree": 3, "disagree": 0}, "on_each_pair's_order": {"agree": 2, "disagree": 0, "too_close_to_tell": 1}, "mean_difference": 0.2, "mean_absolute_difference_as_percent_of_the_mean_size": 17.0, "mean_absolute_difference_in_changes_between_members_as_percent_of_their_mean_size": 15.4}, "CCSD(T) against ωB97M-V": {"on_each_member's_sign": {"agree": 3, "disagree": 0}, "on_each_pair's_order": {"agree": 2, "disagree": 0, "too_close_to_tell": 1}, "mean_difference": 0.0667, "mean_absolute_difference_as_percent_of_the_mean_size": 5.7, "mean_absolute_difference_in_changes_between_members_as_percent_of_their_mean_size": 23.1}}}, {"quantity": "the threshold at 0 K of dissociative ionisation, in eV", "methods_and_checks": ["A threshold is the least energy that an electron has to bring for the parts at rest, with no barrier or resonance calculated, and a negative one means that the step gives out energy. Single points in PySCF, in a triple-zeta basis with diffuse functions (quadruple zeta for CCSD(T)), on ωB97X-D3(BJ) structures, with a shared spin–orbit shift and, unless the value is vertical, zero-point energy. A member may never have been made. Each ion has the lowest form that any start reached. Other isomers weren't searched for, and may lie lower. The check that follows covers only the members that are marked as within it. On 16 measured thresholds of dissociative ionisation (of halomethanes, three hydrides and three carbonyls), ωB97M-V is off by a mean of 0.25 eV (2.1%), which passes the limit of 3% that was set beforehand, as do its trends."], "members": [{"member": "e⁻ + SiBr3 → SiBr2⁺ + Br + 2 e⁻", "ωB97M-V": 11.27, "PBE0-D3(BJ)": 11.47, "r²SCAN-D4": 11.48, "B2GP-PLYP-D3(BJ)": 11.35, "CCSD(T)": 11.37}, {"member": "e⁻ + SiBr2I → SiBrI⁺ + Br + 2 e⁻", "ωB97M-V": 11.05, "PBE0-D3(BJ)": 11.23, "r²SCAN-D4": 11.23, "B2GP-PLYP-D3(BJ)": 11.1, "CCSD(T)": 11.1}, {"member": "e⁻ + SiBrI2 → SiI2⁺ + Br + 2 e⁻", "ωB97M-V": 10.88, "PBE0-D3(BJ)": 11.02, "r²SCAN-D4": 11.02, "B2GP-PLYP-D3(BJ)": 10.89, "CCSD(T)": 10.88}], "agreement": {"margin": 0.05, "all methods": {"on_each_member's_sign": {"agree": 3, "disagree": 0}, "on_each_pair's_order": {"agree": 3, "disagree": 0}}, "PBE0-D3(BJ) against ωB97M-V": {"on_each_member's_sign": {"agree": 3, "disagree": 0}, "on_each_pair's_order": {"agree": 3, "disagree": 0}, "mean_difference": 0.173, "mean_absolute_difference_as_percent_of_the_mean_size": 1.6, "mean_absolute_difference_in_changes_between_members_as_percent_of_their_mean_size": 15.4}, "r²SCAN-D4 against ωB97M-V": {"on_each_member's_sign": {"agree": 3, "disagree": 0}, "on_each_pair's_order": {"agree": 3, "disagree": 0}, "mean_difference": 0.177, "mean_absolute_difference_as_percent_of_the_mean_size": 1.6, "mean_absolute_difference_in_changes_between_members_as_percent_of_their_mean_size": 17.9}, "B2GP-PLYP-D3(BJ) against ωB97M-V": {"on_each_member's_sign": {"agree": 3, "disagree": 0}, "on_each_pair's_order": {"agree": 3, "disagree": 0}, "mean_difference": 0.0467, "mean_absolute_difference_as_percent_of_the_mean_size": 0.4, "mean_absolute_difference_in_changes_between_members_as_percent_of_their_mean_size": 17.9}, "CCSD(T) against ωB97M-V": {"on_each_member's_sign": {"agree": 3, "disagree": 0}, "on_each_pair's_order": {"agree": 3, "disagree": 0}, "mean_difference": 0.05, "mean_absolute_difference_as_percent_of_the_mean_size": 0.5, "mean_absolute_difference_in_changes_between_members_as_percent_of_their_mean_size": 25.6}}}, {"quantity": "the threshold at 0 K of dissociative attachment, with the electron on what remains, in eV", "methods_and_checks": ["A threshold is the least energy that an electron has to bring for the parts at rest, with no barrier or resonance calculated, and a negative one means that the step gives out energy. Single points in PySCF, in a triple-zeta basis with diffuse functions (quadruple zeta for CCSD(T)), on ωB97X-D3(BJ) structures, with a shared spin–orbit shift and, unless the value is vertical, zero-point energy. A member may never have been made. Each ion has the lowest form that any start reached. Other isomers weren't searched for, and may lie lower. Thresholds of attachment aren't checked against measurements."], "members": [{"member": "e⁻ + SiBr3 → SiBr2⁻ + Br", "ωB97M-V": 0.65, "PBE0-D3(BJ)": 0.81, "r²SCAN-D4": 0.9, "B2GP-PLYP-D3(BJ)": 0.78, "CCSD(T)": 0.65}, {"member": "e⁻ + SiBr2I → SiBrI⁻ + Br", "ωB97M-V": 0.52, "PBE0-D3(BJ)": 0.7, "r²SCAN-D4": 0.77, "B2GP-PLYP-D3(BJ)": 0.67, "CCSD(T)": 0.53}, {"member": "e⁻ + SiBrI2 → SiI2⁻ + Br", "ωB97M-V": 0.41, "PBE0-D3(BJ)": 0.59, "r²SCAN-D4": 0.65, "B2GP-PLYP-D3(BJ)": 0.57, "CCSD(T)": 0.41}], "agreement": {"margin": 0.05, "all methods": {"on_each_member's_sign": {"agree": 3, "disagree": 0}, "on_each_pair's_order": {"agree": 3, "disagree": 0}}, "PBE0-D3(BJ) against ωB97M-V": {"on_each_member's_sign": {"agree": 3, "disagree": 0}, "on_each_pair's_order": {"agree": 3, "disagree": 0}, "mean_difference": 0.173, "mean_absolute_difference_as_percent_of_the_mean_size": 32.9, "mean_absolute_difference_in_changes_between_members_as_percent_of_their_mean_size": 8.3}, "r²SCAN-D4 against ωB97M-V": {"on_each_member's_sign": {"agree": 3, "disagree": 0}, "on_each_pair's_order": {"agree": 3, "disagree": 0}, "mean_difference": 0.247, "mean_absolute_difference_as_percent_of_the_mean_size": 46.8, "mean_absolute_difference_in_changes_between_members_as_percent_of_their_mean_size": 4.2}, "B2GP-PLYP-D3(BJ) against ωB97M-V": {"on_each_member's_sign": {"agree": 3, "disagree": 0}, "on_each_pair's_order": {"agree": 3, "disagree": 0}, "mean_difference": 0.147, "mean_absolute_difference_as_percent_of_the_mean_size": 27.8, "mean_absolute_difference_in_changes_between_members_as_percent_of_their_mean_size": 12.5}, "CCSD(T) against ωB97M-V": {"on_each_member's_sign": {"agree": 3, "disagree": 0}, "on_each_pair's_order": {"agree": 3, "disagree": 0}, "mean_difference": 0.00333, "mean_absolute_difference_as_percent_of_the_mean_size": 0.6, "mean_absolute_difference_in_changes_between_members_as_percent_of_their_mean_size": 4.2}}}]}